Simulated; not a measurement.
{"formula": "WSe2", "space_group": "P-6m2", "property": "refractive index and optical absorption", "method": {"name": "r²SCAN+rVV10 by independent particles, moved to HSE06's gap, without excitons, local fields, phonons or spin–orbit coupling", "program": "dft", "known_error": "In our tests on 54 crystals with direct gaps over 1.2 eV, it missed the refractive index measured below the gap by 3% on average, while Abbe numbers were about a quarter too high, and absorption near the edge was often only half the measured."}, "notes": ["Local fields would lower the index and the absorption most for light polarised perpendicular to its layers. In our tests on four layered semiconductors, that index less the one within the layers was 0.2 to 0.6 too high, so a large birefringence may be half the real one, and a small one many times too small or of the wrong sign. If p, d or f levels of W form a band edge, spin–orbit coupling mixes them, which can brighten a weak or forbidden transition, though not one that parity forbids, and can shrink the spread between polarisations.", "The onsets share the error of HSE06's gap. In our tests on 150 semiconductors to which it gave 1 to 4 eV, HSE06 missed the measured gap by 0.3 eV on average, and was up to about 1 eV too narrow in ionic ones.", "The remaining notes are on the crystal's structure and ground state.", "The gap in r²SCAN+rVV10 is typically 20 to 30% too narrow, by our tests.", "With spin–orbit coupling a gap in r²SCAN+rVV10 is usually too narrow, so it needn't be nearer the real one than the gap without."], "caution": "Some of these results are doubtful; see the notes after them.", "values": {"refractive_index_at_long_wavelengths": 3.42, "electronic_permittivity": 11.7, "refractive_index_at_589_nm": 4.19, "refractive_index_at_589_nm_by_polarisation": {"across c": 4.62, "along c": 3.19}, "birefringence_at_long_wavelengths": 0.683, "birefringence_at_589_nm": 1.428, "abbe_number": null, "onset_of_direct_absorption_at_1_per_μm_eV": 1.99, "onset_above_band_gap_eV": 0.42, "onset_of_direct_absorption_at_10_per_μm_eV": 2.04, "direct_absorption_at_589_nm_per_μm": 13, "efficiency_of_an_ideal_solar_cell_0.5_μm_thick_by_direct_absorption_percent": 17.3}, "measured": ["Measured on WSe2 (P63/mmc): refractive index 4.5.", "Measured on WSe2 (2H, P63/mmc): refractive index 4.35 (single crystal, in the basal plane, 298 K, long-wavelength limit, interference fringes).", "Measured on WSe2 (layered, uniaxial, P63/mmc): size of the birefringence 1.34 (at 1550 nm, optically negative, spectroscopic ellipsometry)."], "structure": {"cell": {"a": 3.303, "c": 26.503}, "sites": [["W", "1a", 0, 0, 0], ["W", "1d", "1/3", "2/3", 0.5], ["W", "2g", 0, 0, 0.2517], ["Se", "2g", 0, 0, 0.4372], ["Se", "2h", "1/3", "2/3", 0.0628], ["Se", "2i", "2/3", "1/3", 0.1889], ["Se", "2i", "2/3", "1/3", 0.3145]], "relaxed_in": "r²SCAN+rVV10", "starting_structure": "a calculated one from the Open Quantum Materials Database"}, "ground_state": {"method": "r²SCAN+rVV10", "program": "dft", "energy_above_hull_meV_per_atom": 5, "magnetic_order": "none"}, "notes_on_the_results": {"notes": ["Every transition is moved up by 0.33 eV, which makes the least direct gap 1.96 eV, as in HSE06. The band gap in HSE06 is 1.57 eV, and without phonons nothing is absorbed between the two.", "The transition across r²SCAN+rVV10's least direct gap, at K, is weak: its Kane energy 2|p|²/m is 0.09 eV, as a mean over polarisations (0.14 across c and 0.00 along c). That is summed over the 3 transitions within about 0.03 eV of the lowest. The first transition at that point whose mean Kane energy is 1 eV or more lies 0.06 eV higher. But absorption is strong just above that gap, so the transition across the least direct gap doesn't describe the edge.", "Some polarisation reaches 1 per μm at 1.98 eV, and at 2.75 eV all of them do, a spread of 0.76 eV. By axis, it is first reached at 1.98 eV across c and 2.75 eV along c.", "Up to 9 eV, the mean ε₂, smoothed, has peaks of 16 at 3.4 eV and 14 at 4.8 eV.", "Light of 589 nm lies above the direct gap, so the index there is the real part of a complex one, which we haven't tested and which can change fast with the wavelength. The mean index rises by 0.1779 from 656 to 486 nm, for an Abbe number of 17.9, which doesn't count, since the crystal absorbs at or near those wavelengths.", "Sunlight (AM1.5G) offers 26.6 mA/cm² above the band gap of 1.57 eV, of which a film 500 nm thick on a mirror, with no reflection at its front, absorbs 15.0 by direct transitions. With only the radiative loss of a perfect absorber with that gap, a film's efficiency would be 17.3%. With so indirect a gap a real film also absorbs with a phonon's help, as silicon does, and could be far more efficient.", "Spin–orbit coupling, which is left out, narrows the least direct gap by 0.34 eV, and may move the onsets by as much. A solar cell's efficiency could be far from this one.", "The remaining notes are on the crystal's structure and ground state.", "The crystal lies 5 meV per atom above another structure of this formula, a measured one (COD 9012193) in space group P6_3/mmc."]}, "run_times": {"this_property": ["HSE06 single point with band energies (12 atoms, 64 k-points, bands at 4 k-points): 64 s on 16 vCPUs (AMD EPYC).", "r²SCAN+rVV10 single point with independent-particle optics, 2 runs (12 atoms, 162 k-points): 50 s (1 k-point for the optics, 40 empty bands) and 31 min (68 empty bands) on 4 vCPUs (AMD EPYC).", "Together these used 2.4 vCPU-hours."]}}